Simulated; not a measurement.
{"step": "Al(C2H5)2* + RhCl3* → Al(C2H5)2Cl* + RhCl2*", "face": "RhAl(110)", "about": "Part of a network of reactions for the thermal atomic layer deposition of RhAl on itself. The slab was cut from the crystal at rev-vdW-DF2's lattice (a = 2.990 Å), and is 6.4 Å thick, with its lowest 50% of atoms held and Al and Rh outermost. In rev-vdW-DF2 it had the lowest surface energy of 8 endings of 5 low-index faces that aren't polar, each in its smallest cell, at chemical potentials midway between those of the film's equilibria with its two neighbouring solids. In rev-vdW-DF2's tests of this slab with Cl, CO and an adatom, a finer k-mesh than the energies' moved an energy of adsorption by up to 0.04 eV (2.3%), a wider cell (where the site was the same) by 0.009 eV (0.5%), and more held layers by 0.06 eV (3.7%), where the percentages are of those energies' mean size.", "method": "Plane-wave PAW DFT in our DFT code. rev-vdW-DF2 made the structures and vibrations, from starts that learned potentials proposed, and r²SCAN+rVV10, optB88-vdW and RPBE are single points on those structures. optB88-vdW is close kin to rev-vdW-DF2, so their agreement shows little, and RPBE has no dispersion, so it binds large fragments too weakly. A star marks what is adsorbed. Each fragment is alone in its cell on a clean face, where a film that grows is crowded and rough. Energies are electronic, with no zero-point energy unless they say so. The slab is Al32Rh32, with its lowest 32 atoms held, in a cell of 1.01 nm² by 25 Å, with a dipole correction. Its k-mesh is 2×2 shifted for structures and 3×3 for energies, which are extrapolated from a Gaussian smearing of 0.2 eV. Each energy had a search for lower electronic states. rev-vdW-DF2's also tested for a magnet, and the other methods have spin only where it found one. Wavenumbers are with the slab held still, so by the reduced mass the stretch of a bond to one of its atoms is too low, by up to about half where that atom is much the lighter. Reactants and products are each at their lowest found, and apart, from runs that aren't among those timed here. For a metal complex that any cycle doses, a whole silane, H2, O2, O3 and N2O, that is only among the forms in which it lands from the gas. Atoms count as bonded within 1.22 times the sum of their covalent radii plus 0.1 Å, and hollows of different stacking aren't told apart.", "search": "The learned potential PET-MAD began 36 scans and 80 guesses with the bonds half made, and refined the lowest, which it also tried at 24 other places. Another learned potential climbed from 32 copies of the lowest tops. DFT tried 2 of the lowest paths, and a lower one may exist. Moves between sites and conformers are taken to be faster than the step. One calculator jumped between all these structures, which is the likely cause of any warning on its trajectory's energy.", "known_errors": ["Against 15 barriers of small molecules on Ru, Rh, Ir and NiAl, derived from measurements (three are those of functionals that match molecular beams, one of them RPBE), the mean absolute error was 0.41 eV (46% of the mean size) in rev-vdW-DF2, 0.50 (55%) in r²SCAN+rVV10, 0.35 (39%) in optB88-vdW and 0.16 (18%) in RPBE. On average rev-vdW-DF2 put the 7 from the gas 0.56 eV (77%) too low, the 5 splittings on the surface 0.29 eV (31%) too low and the 3 recombinations 0.28 eV (22%) too high. In rev-vdW-DF2, 29 differences between them of over 0.2 eV (0.87 on average) were 58% off, and 86% had the right sign. So rev-vdW-DF2 missed our pass mark (0.2 eV and 25%, with differences under 50% off and 85% right in sign). RPBE met it. Trends between faces are barely tested. No measured case had a halogen, a precursor or a large ligand, or was on Mo or a silicide.", "In all 26 whole reactions that were checked against tabulated enthalpies (of metal halides, carbonyls and RuO₄), all four methods put the way from the gaseous precursor to the film too far uphill, by a mean 1.6 to 1.9 eV a molecule (47% to 57% of the mean size). Their spread doesn't show this error, and how it's shared among the steps is unknown.", "A random 162 steps were searched again on PET-MAD alone, about three times as hard and from another seed. In rev-vdW-DF2 its top was over 0.1 eV lower (about 14% of a typical barrier) in 24, and that much higher in 11. Only 10 of the lower ones were converged saddles that lead to the products, and those were at most 0.5 eV lower.", "As a test of the program alone, VASP made r²SCAN+rVV10 single points on the same structures for 1099 steps of smaller fragments without spin. Its barriers differed from our DFT code's by a mean 0.004 eV (0.6% of their mean size), and by at most 0.03."], "outcome": "On the lowest proposed path DFT found no saddle, and its start relaxed straight to the products. The top is no stationary point: DFT relaxed it with its reacting coordinates held where PET-MAD's path was highest, and with springs on any other bond within the adsorbate that was about to part.", "top_above_the_reactants_eV": {"rev-vdW-DF2": -0.15, "r²SCAN+rVV10": 0.01, "optB88-vdW": -0.29, "RPBE": -0.01, "range": "0.30 eV, 261% of their mean size (0.30 eV without RPBE)"}, "reaction_energy_eV": {"rev-vdW-DF2": -1.0, "r²SCAN+rVV10": -0.88, "optB88-vdW": -1.06, "RPBE": -1.06, "range": "0.18 eV, 18% of their mean size (0.18 eV without RPBE)", "signs": "agree"}, "rates": {"about": "By transition-state theory, at kT/h over the highest in free energy of the top and the two sides, with no tunnelling, diffusion or count of equivalent paths. Where two fragments meet, a constant is per site, and is to be multiplied by both coverages. The adsorbate's atoms vibrate harmonically on a rigid slab, with imaginary modes and those under 50 cm⁻¹ raised to that, which understates the entropy of what is loosely bound.", "°C": [200, 300, 400], "forward": "In every method its free energy only falls, so it's at the theory's ceiling of kT/h, about 1e13 per s.", "backward": {"rev-vdW-DF2_zero_point_change_to_the_top_eV": -0.07, "rev-vdW-DF2_prefactor_over_the_top_at_300_°C_per_s": "3.7e+13", "log10_rate_constant_per_s": {"rev-vdW-DF2": [3.3, 5.2, 6.6], "r²SCAN+rVV10": [4.5, 6.2, 7.4], "optB88-vdW": [2.6, 4.7, 6.1], "RPBE": [2.6, 4.7, 6.1], "range": [1.9, 1.5, 1.3], "range_without_RPBE": [1.9, 1.5, 1.3]}}}, "in_rev-vdW-DF2": {"apart": {"Al(C2H5)2*": "Al to 2 Al and 2 Rh; C to 1 Rh", "RhCl3*": "Rh to 2 Al and 1 Rh; Cl to 1 Rh; Cl to 1 Al and 1 Rh (×2)", "Al(C2H5)2Cl*": "Al to 2 Al and 2 Rh; C to 1 Rh; Cl to 1 Al", "RhCl2*": "Rh to 2 Al and 2 Rh; Cl to 1 Rh (×2)"}, "along_the_path": {"top": {"eV_against_the_top_on_the_structures_mesh": 0.0, "parting_Rh16–Cl19_Å": 2.85, "forming_Al1–Cl19_Å": 4.14, "bonded": "Al to 1 Al and 1 Rh; Rh to 2 Al and 2 Rh; Cl to 1 Al and 1 Rh; Cl to 1 Rh (×2)"}, "after": {"eV_against_the_top_on_the_structures_mesh": -0.55, "parting_Rh16–Cl19_Å": 3.83, "forming_Al1–Cl19_Å": 2.34, "bonded": "Al to 1 Rh; Rh to 2 Al and 2 Rh; Cl to 1 Al and 1 Rh (×2); Cl to 1 Rh"}}, "at_the_top": {"bonds_to_the_slab_Å": {"Al1–Rh(s)": [2.46], "Al1–Al(s)": [3.17], "Rh16–Al(s)": [2.34, 2.47], "Rh16–Rh(s)": [2.9, 3.04], "Cl17–Al(s)": [2.61], "Cl17–Rh(s)": [2.73], "Cl18–Rh(s)": [2.54], "Cl19–Rh(s)": [2.49]}, "own_bonds_Å": {"Al1–C2": 1.99, "C2–C5": 1.54, "Al1–C9": 2.01, "C9–C12": 1.52, "Rh16–Cl17": 2.38, "Rh16–Cl18": 2.35}, "bader_charge_e": -1.3, "bader_charges_e": {"Al1": 2.03, "C2": -0.66, "C5": 0.03, "C9": -0.65, "C12": 0.01, "Rh16": -0.46, "Cl17": -0.54, "Cl18": -0.45, "Cl19": -0.52}, "work_function_eV": {"clean": 5.05, "with_it": 5.0}, "d_band_centre_of_the_bonded_atoms_when_clean_eV": -1.61, "largest_move_of_a_slab_atom_Å": 0.19, "wavenumbers_cm-1": "16 37 44 53 57 62 70 76 93 94 108 125 132 141 146 169 173 184 200 214 243 248 260 280 311 504 543 587 631 868 894 912 928 962 998 1121 1151 1193 1206 1299 1343 1358 1378 1394 1423 1435 1448 2496 2889 2903 2910 2925 2941 2947 2959 2982 2993", "structure_Å": "Al1 0.00 0.00 2.28; C2 1.21 -1.04 3.46; H3 1.46 -0.39 4.31; H4 2.17 -1.27 2.96; C5 0.56 -2.34 3.96; H6 -0.38 -2.15 4.51; H7 1.23 -2.90 4.64; H8 0.31 -3.03 3.13; C9 -1.57 0.78 3.26; H10 -1.23 0.74 4.31; H11 -2.40 0.05 3.19; C12 -2.09 2.18 2.97; H13 -2.98 2.45 3.56; H14 -2.44 2.28 1.89; H15 -1.32 2.96 3.11; Rh16 2.01 6.20 1.78; Cl17 4.27 6.85 2.14; Cl18 -0.25 5.67 2.15; Cl19 2.34 3.41 2.27; Al(s) -2.12 0.20 -0.08; Rh(s) 0.44 0.24 -0.13; Al(s) 1.38 5.06 -0.18; Al(s) 2.98 7.60 0.00; Rh(s) 0.42 7.62 -0.19; Rh(s) 4.02 5.06 -0.20; Rh(s) 5.67 7.50 -0.12; Rh(s) -1.24 5.17 -0.14; Rh(s) 2.27 2.66 -0.10"}}, "notes": ["In rev-vdW-DF2, optB88-vdW the top lies below the reactants or the products, so the barrier is only the rise to the higher of those."], "run_times": ["a search for a fragment's poses with the learned potential PET-MAD (79 atoms): 775 s on 16 vCPUs (Intel Xeon).", "a search for a step's saddles with the learned potential PET-MAD (83 atoms): 2,208 s on 16 vCPUs (Intel Xeon).", "rev-vdW-DF2 search for a saddle and its ends in our DFT code, with the learned potential PET-MAD choosing the steps, 2 runs (83 atoms): 502 to 814 s each on 16 vCPUs (AMD EPYC, Intel Xeon).", "rev-vdW-DF2 relaxation of a slab in our DFT code (64 atoms): 21 s on 16 vCPUs (AMD EPYC).", "rev-vdW-DF2 single point on a slab in our DFT code, with a search for lower electronic states, 3 runs (64 to 83 atoms): 12 to 324 s each on 16 vCPUs (AMD EPYC, Intel Xeon).", "r²SCAN+rVV10 single point on a slab in our DFT code, with a search for lower electronic states, 2 runs (64 to 83 atoms): 72 to 96 s each on 16 vCPUs (AMD EPYC).", "optB88-vdW single point on a slab in our DFT code, with a search for lower electronic states, 2 runs (64 to 83 atoms): 21 to 54 s each on 16 vCPUs (AMD EPYC, Intel Xeon).", "RPBE single point on a slab in our DFT code, with a search for lower electronic states, 2 runs (64 to 83 atoms): 18 to 27 s each on 16 vCPUs (AMD EPYC).", "searches for saddles and their ends with a learned potential, and not DFT (83 atoms): 52 s on one shared H100.", "rev-vdW-DF2 force constants of an adsorbate by finite differences in our DFT code, 4 runs (83 atoms): 248 to 535 s each on 16 vCPUs (AMD EPYC, Intel Xeon)."]}